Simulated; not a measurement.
{"formula": "Hf2N2Se", "space_group": "P6_3/mmc", "property": "point defect", "of": {"defect": "O on N's site"}, "method": {"name": "r²SCAN supercell at one k-point, searched from several starting structures in PBEsol, relaxed in VASP, given its energies by single points in our DFT code, corrected for its size, and set against HSE06's band edges", "program": "VASP 6.6.1 for the supercells' structures, with our DFT code for their energies, our DFT code for the band edges and the permittivity, and pydefect 0.10.1 for the correction", "known_error": "Twenty donors' levels were 0.15 eV from measured ones on average, but the seven deeper than 0.1 eV were 0.4 off and the worst 1.4; formation energies were 0.5 eV off for Schottky and Frenkel pairs, nearly all in halides, and a like calculation of neutral oxygen vacancies was 0.8 eV off. All those tests but the oxygen vacancies' had VASP's energies for the supercells, and not our DFT code's. The cells weren't relaxed again in our DFT code, which would usually change the energies only slightly."}, "notes": ["Charges from +1 to −1 were calculated, in a supercell of 70 atoms whose images lie 9.6 Å apart. There, at one mean-value k-point, away from Γ, VASP relaxed ten defect structures with PBEsol, and then, with r²SCAN, the best at each charge that the defect held. A relaxation stops, often at its first step in the second functional, once it is predicted to gain under 4 meV more in the first or 8 meV in the second, and that gain is counted. One that runs out of steps may have up to 50 meV left. The size correction (after Kumagai and Oba) uses a static permittivity of 18 to 28 by axis.", "Only the nearest neighbours are listed, so longer bonds may be left out."], "caution": "Some of these results are doubtful; see the notes after them.", "structure": {"cell": {"a": 3.616, "c": 13.185}, "sites": [["Hf", "4f", "1/3", "2/3", 0.0981], ["N", "4f", "1/3", "2/3", 0.5659], ["Se", "2b", 0, 0, 0.25]], "relaxed_in": "r²SCAN", "starting_structure": "a calculated one from the Open Quantum Materials Database"}, "values": {"host_band_gap_eV": 1.47, "stable_charges": [1, 0], "further_charges_may_be_stable": true, "transition_levels": [{"charges": "+1/0", "above_valence_band_eV": 1.46, "below_conduction_band_eV": 0.01, "kind": "shallow donor"}], "formation_energy_with_fermi_level_at_valence_band_top_eV": {"+1": -1.25, "0": 0.21}, "formation_energy_with_fermi_level_in_mid_gap_eV": -0.51, "growth_for_these_energies": {"favours_the_defect": "most", "chemical_potentials_from_elements_at_0_K_eV": {"O": -5.17, "N": -2.78}, "in_equilibrium_with": ["solid HfSe₂ from the Materials Project", "solid HfN from OQMD", "solid HfO₂ from the Materials Project"]}}, "ground_state": {"method": "r²SCAN", "program": "our DFT code", "energy_above_hull_meV_per_atom": 0, "magnetic_order": "none"}, "notes_on_the_results": {"notes": ["Aligned by the mean electrostatic potential, HSE06's valence-band top lies 0.32 eV below r²SCAN's, and its conduction-band bottom 0.20 eV above r²SCAN's, whose gap is 0.95 eV with the supercell's settings. These values leave out spin–orbit coupling, which narrows the ground state's gap by 0.04 eV. Unless it is said below, a deep level stays put while those edges move, so its depth changes by that edge's shift.", "The formation energies and levels are from single points in our DFT code with r²SCAN, at the same k-point, on the structures that VASP relaxed: the perfect cell's and the defect's at a charge of +1. The elements' energies are our DFT code's too, as the chemical potentials are. The structures, the spins, the orbitals that decide which states count and the band masses are VASP's. So are r²SCAN's own gap and band edges above.", "The level (+1/0) is shallow: no deeper state of its electron was found by a search that began in PBEsol, and a hydrogen-like model with a calculated band mass of 0.43 free-electron masses binds it by roughly 0.014 eV.", "At a charge of +1, it has 4 Hf at 2.17 to 2.25 Å, where N had 4 Hf at 2.13 to 2.16 Å.", "At a charge of −1 the extra electrons spread widely from each of the search's usual starting structures that settled in PBEsol, whose conduction band lies too low. So four distorted starting structures were relaxed again at a k-point where that band lies 0.94 eV higher. None gave a settled structure with those electrons localised in the gap. A DX centre isn't ruled out.", "N₂ and O₂ are taken as no richer than at 1000 K and 1 bar, and all else is at 0 K. With the Fermi level less than 1.25 eV above the valence-band top its energy is below zero, so it would form until it had pushed the Fermi level back.", "The remaining notes are on the crystal's structure and ground state.", "An estimate puts this formula's other structure higher. It rests on a stored DFT result in VASP's r²SCAN+rVV10, shifted by a fit to the scale of our DFT code's r²SCAN. Only the shift depends on a structure that a learned potential relaxed.", "At its size, the gap in r²SCAN is typically 20 to 40% too narrow, by our tests, and can be under half the real one."]}, "run_times": {"this_property": ["Our DFT code, r²SCAN single point (10 atoms, 98 k-points): 5 s on 4 vCPUs (AMD EPYC).", "Our DFT code, HSE06 single point with band energies (10 atoms, 128 k-points, bands at 1 k-point): 47 s on 16 vCPUs (AMD EPYC).", "Our DFT code, r²SCAN single point with band energies (10 atoms, 192 k-points, bands at 4 k-points): 5 s on 4 vCPUs (AMD EPYC).", "Our DFT code, r²SCAN DFPT Γ-point phonons, permittivity and Born charges with their ground state (10 atoms, 128 k-points, further k-points of its own for the field's response): 25 s on 16 vCPUs (AMD EPYC).", "pydefect, finite-size charge corrections, 9 runs: 2 to 3 s each on 4 vCPUs, summing to 24 s.", "Our DFT code, r²SCAN single point, 2 runs (70 atoms, 1 k-point): 63 s and 2.1 min (charged cell) on 4 vCPUs (Intel Xeon).", "Its runs, timed or not, include those on the perfect crystal, and any on an element, but not those behind its hull of competing phases."]}}